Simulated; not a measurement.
{"series": "The ions of TiF₂₋ₙ(NH2)ₙ, in the gas", "what_changes": "the number of F ligands that NH2 replaces, n", "about": "These values are gathered from the members' own records, and the series may have further members that aren't given here. A pair of members is compared in the methods that have both. The methods disagree on it if two put it in opposite orders, each by more than any stated margin, and it's otherwise too close to tell if one is within that margin. Signs are counted likewise. A percentage is null where the mean size is within the margin. Agreement between methods doesn't show that they're right.", "quantities": [{"quantity": "the vertical ionisation energy, in eV", "methods_and_checks": ["Single points in PySCF, in a triple-zeta basis with diffuse functions (quadruple zeta for CCSD(T)), on ωB97X-D3(BJ) structures, with a shared spin–orbit shift and, unless the value is vertical, zero-point energy. A member may never have been made. The check that follows covers only the members that are marked as within it. On 24 measured vertical ionisation energies of transition metals' compounds (d⁰ and d¹⁰ halides and oxides, metallocenes and two carbonyls), ωB97M-V is off by a mean of 0.22 eV (2.3%), which passes the limit of 5% that was set beforehand, as do its trends."], "members": [{"member": "TiF2", "note": "It's within the check.", "ωB97M-V": 8.05, "PBE0-D3(BJ)": 8.13, "r²SCAN-D4": 8.08, "B2GP-PLYP-D3(BJ)": 8.08, "CCSD(T)": 8.08}, {"member": "TiF(NH2)", "ωB97M-V": 7.16, "PBE0-D3(BJ)": 7.21, "r²SCAN-D4": 7.19, "B2GP-PLYP-D3(BJ)": 7.18, "CCSD(T)": 7.2}, {"member": "Ti(NH2)2", "ωB97M-V": 6.45, "PBE0-D3(BJ)": 6.48, "r²SCAN-D4": 6.48, "B2GP-PLYP-D3(BJ)": 6.46, "CCSD(T)": 6.5}], "agreement": {"margin": 0.05, "all methods": {"on_each_member's_sign": {"agree": 3, "disagree": 0}, "on_each_pair's_order": {"agree": 3, "disagree": 0}}, "PBE0-D3(BJ) against ωB97M-V": {"on_each_member's_sign": {"agree": 3, "disagree": 0}, "on_each_pair's_order": {"agree": 3, "disagree": 0}, "mean_difference": 0.0533, "mean_absolute_difference_as_percent_of_the_mean_size": 0.7, "mean_absolute_difference_in_changes_between_members_as_percent_of_their_mean_size": 3.1}, "r²SCAN-D4 against ωB97M-V": {"on_each_member's_sign": {"agree": 3, "disagree": 0}, "on_each_pair's_order": {"agree": 3, "disagree": 0}, "mean_difference": 0.03, "mean_absolute_difference_as_percent_of_the_mean_size": 0.4, "mean_absolute_difference_in_changes_between_members_as_percent_of_their_mean_size": 0.0}, "B2GP-PLYP-D3(BJ) against ωB97M-V": {"on_each_member's_sign": {"agree": 3, "disagree": 0}, "on_each_pair's_order": {"agree": 3, "disagree": 0}, "mean_difference": 0.02, "mean_absolute_difference_as_percent_of_the_mean_size": 0.3, "mean_absolute_difference_in_changes_between_members_as_percent_of_their_mean_size": 1.2}, "CCSD(T) against ωB97M-V": {"on_each_member's_sign": {"agree": 3, "disagree": 0}, "on_each_pair's_order": {"agree": 3, "disagree": 0}, "mean_difference": 0.04, "mean_absolute_difference_as_percent_of_the_mean_size": 0.6, "mean_absolute_difference_in_changes_between_members_as_percent_of_their_mean_size": 1.3}}}, {"quantity": "the adiabatic ionisation energy, in eV", "methods_and_checks": ["Single points in PySCF, in a triple-zeta basis with diffuse functions (quadruple zeta for CCSD(T)), on ωB97X-D3(BJ) structures, with a shared spin–orbit shift and, unless the value is vertical, zero-point energy. A member may never have been made. Each ion has the lowest form that any start reached. Other isomers weren't searched for, and may lie lower. The check that follows covers only the members that are marked as within it. On 23 measured adiabatic ionisation energies of transition metals' compounds (small oxides, carbonyls, Cp compounds and three monofluorides), ωB97M-V is off by a mean of 0.22 eV (2.9%), which passes the limit of 5% that was set beforehand, as do its trends."], "members": [{"member": "TiF2", "ωB97M-V": 7.85, "PBE0-D3(BJ)": 7.89, "r²SCAN-D4": 7.87, "B2GP-PLYP-D3(BJ)": 7.89, "CCSD(T)": 7.88}, {"member": "TiF(NH2)", "ωB97M-V": 6.99, "PBE0-D3(BJ)": 7.01, "r²SCAN-D4": 7.01, "B2GP-PLYP-D3(BJ)": 7.02, "CCSD(T)": 7.04}, {"member": "Ti(NH2)2", "ωB97M-V": 6.32, "PBE0-D3(BJ)": 6.34, "r²SCAN-D4": 6.36, "B2GP-PLYP-D3(BJ)": 6.34, "CCSD(T)": 6.39}], "agreement": {"margin": 0.05, "all methods": {"on_each_member's_sign": {"agree": 3, "disagree": 0}, "on_each_pair's_order": {"agree": 3, "disagree": 0}}, "PBE0-D3(BJ) against ωB97M-V": {"on_each_member's_sign": {"agree": 3, "disagree": 0}, "on_each_pair's_order": {"agree": 3, "disagree": 0}, "mean_difference": 0.0267, "mean_absolute_difference_as_percent_of_the_mean_size": 0.4, "mean_absolute_difference_in_changes_between_members_as_percent_of_their_mean_size": 1.3}, "r²SCAN-D4 against ωB97M-V": {"on_each_member's_sign": {"agree": 3, "disagree": 0}, "on_each_pair's_order": {"agree": 3, "disagree": 0}, "mean_difference": 0.0267, "mean_absolute_difference_as_percent_of_the_mean_size": 0.4, "mean_absolute_difference_in_changes_between_members_as_percent_of_their_mean_size": 1.3}, "B2GP-PLYP-D3(BJ) against ωB97M-V": {"on_each_member's_sign": {"agree": 3, "disagree": 0}, "on_each_pair's_order": {"agree": 3, "disagree": 0}, "mean_difference": 0.03, "mean_absolute_difference_as_percent_of_the_mean_size": 0.4, "mean_absolute_difference_in_changes_between_members_as_percent_of_their_mean_size": 1.3}, "CCSD(T) against ωB97M-V": {"on_each_member's_sign": {"agree": 3, "disagree": 0}, "on_each_pair's_order": {"agree": 3, "disagree": 0}, "mean_difference": 0.05, "mean_absolute_difference_as_percent_of_the_mean_size": 0.7, "mean_absolute_difference_in_changes_between_members_as_percent_of_their_mean_size": 2.6}}}, {"quantity": "the adiabatic electron affinity, in eV", "methods_and_checks": ["Single points in PySCF, in a triple-zeta basis with diffuse functions (quadruple zeta for CCSD(T)), on ωB97X-D3(BJ) structures, with a shared spin–orbit shift and, unless the value is vertical, zero-point energy. A member may never have been made. Each ion has the lowest form that any start reached. Other isomers weren't searched for, and may lie lower. The check that follows covers only the members that are marked as within it. On 36 measured adiabatic electron affinities of transition metals' compounds (mostly oxides and carbonyls, with only two halides), ωB97M-V is off by a mean of 0.20 eV (9.8%), which passes the limit of 12% that was set beforehand, as do its trends."], "members": [{"member": "TiF2", "ωB97M-V": 1.07, "PBE0-D3(BJ)": 0.84, "r²SCAN-D4": 0.83, "B2GP-PLYP-D3(BJ)": 0.99, "CCSD(T)": 1.1}, {"member": "TiF(NH2)", "note": "In the reference determinant of CCSD(T), TiF(NH2)⁻ is a mixture of spins (⟨S²⟩ is 0.97, against 0.75 for a pure doublet), which makes CCSD(T) and B2GP-PLYP-D3(BJ) less sure.", "ωB97M-V": 0.7, "PBE0-D3(BJ)": 0.55, "r²SCAN-D4": 0.5, "B2GP-PLYP-D3(BJ)": 0.55, "CCSD(T)": 0.79}, {"member": "Ti(NH2)2", "note": "In the reference determinant of CCSD(T), Ti(NH2)2⁻ is a mixture of spins (⟨S²⟩ is 1.18, against 0.75 for a pure doublet), which makes CCSD(T) and B2GP-PLYP-D3(BJ) less sure.", "ωB97M-V": 0.42, "PBE0-D3(BJ)": 0.32, "r²SCAN-D4": 0.27, "B2GP-PLYP-D3(BJ)": 0.3, "CCSD(T)": 0.53}], "agreement": {"margin": 0.05, "all methods": {"on_each_member's_sign": {"agree": 3, "disagree": 0}, "on_each_pair's_order": {"agree": 3, "disagree": 0}}, "PBE0-D3(BJ) against ωB97M-V": {"on_each_member's_sign": {"agree": 3, "disagree": 0}, "on_each_pair's_order": {"agree": 3, "disagree": 0}, "mean_difference": -0.16, "mean_absolute_difference_as_percent_of_the_mean_size": 21.9, "mean_absolute_difference_in_changes_between_members_as_percent_of_their_mean_size": 20.0}, "r²SCAN-D4 against ωB97M-V": {"on_each_member's_sign": {"agree": 3, "disagree": 0}, "on_each_pair's_order": {"agree": 3, "disagree": 0}, "mean_difference": -0.197, "mean_absolute_difference_as_percent_of_the_mean_size": 26.9, "mean_absolute_difference_in_changes_between_members_as_percent_of_their_mean_size": 13.8}, "B2GP-PLYP-D3(BJ) against ωB97M-V": {"on_each_member's_sign": {"agree": 3, "disagree": 0}, "on_each_pair's_order": {"agree": 3, "disagree": 0}, "mean_difference": -0.117, "mean_absolute_difference_as_percent_of_the_mean_size": 16.0, "mean_absolute_difference_in_changes_between_members_as_percent_of_their_mean_size": 10.8}, "CCSD(T) against ωB97M-V": {"on_each_member's_sign": {"agree": 3, "disagree": 0}, "on_each_pair's_order": {"agree": 3, "disagree": 0}, "mean_difference": 0.0767, "mean_absolute_difference_as_percent_of_the_mean_size": 10.5, "mean_absolute_difference_in_changes_between_members_as_percent_of_their_mean_size": 12.3}}}, {"quantity": "the peak of the total cross section for ionisation by electrons, in Å²", "methods_and_checks": ["The binary-encounter-Bethe (BEB) model, on PySCF's Hartree–Fock orbitals with its threshold moved to DFT's ionisation energy, or on G₀W₀'s levels from ωB97X-D3(BJ). Both have core potentials beyond Ne. On 1 measured peak cross section of a transition metal's compound, BEB on Hartree–Fock's levels is off by 0.30 Å² (2.0%), but that is too few to judge."], "members": [{"member": "TiF2", "BEB on Hartree–Fock's levels": 5.23, "BEB on G₀W₀'s levels": 6.34}, {"member": "TiF(NH2)", "BEB on Hartree–Fock's levels": 7.14, "BEB on G₀W₀'s levels": 8.38}, {"member": "Ti(NH2)2", "BEB on Hartree–Fock's levels": 9.46, "BEB on G₀W₀'s levels": 10.9}], "agreement": {"BEB on G₀W₀'s levels against BEB on Hartree–Fock's levels": {"on_each_member's_sign": {"agree": 3, "disagree": 0}, "on_each_pair's_order": {"agree": 3, "disagree": 0}, "mean_difference": 1.26, "mean_absolute_difference_as_percent_of_the_mean_size": 17.4, "mean_absolute_difference_in_changes_between_members_as_percent_of_their_mean_size": 7.8}}}, {"quantity": "the mean static electronic polarisability, in Å³", "methods_and_checks": ["ωB97M-V without its VV10 term, in PySCF, with all electrons in x2c-TZVPPall and diffuse functions. The polarisability is the electronic part alone, from the dipole in small static fields. The check that follows covers only the members that are marked as within it. On 16 measured polarisabilities (of hydrides, halides, three metallocenes and OsO4), ωB97M-V is off by a mean of 0.31 Å³ (3.6%), which passes the limit of 6% that was set beforehand, as do its trends."], "members": [{"member": "TiF2", "ωB97M-V": 7.92}, {"member": "TiF(NH2)", "ωB97M-V": 9.74}, {"member": "Ti(NH2)2", "ωB97M-V": 12.3}]}]}